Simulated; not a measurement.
{"formula": "SiSe2", "space_group": "I4/mcm", "property": "point defect", "of": {"defect": "Br on Se's site"}, "method": {"name": "r²SCAN+rVV10 supercell at one k-point, searched from several starting structures in PBEsol, corrected for its size, and set against HSE06's band edges", "program": "VASP 6.6.1, with our DFT code for the band edges and the permittivity, and pydefect 0.10.1 for the correction"}, "notes": ["Charges from +1 to −1 were calculated, in a supercell of 48 atoms whose images lie 11.8 Å apart. There, at one mean-value k-point, away from Γ, VASP relaxed ten defect structures with PBEsol, and then, with r²SCAN+rVV10, the best at each charge that the defect held. A relaxation stops, often at its first step in the second functional, once it is predicted to gain under 4 meV more in the first or 8 meV in the second, and that gain is counted. One that runs out of steps may have up to 50 meV left. The size correction (after Kumagai and Oba) uses a static permittivity of 4.2 to 9.0 by axis.", "Only the nearest neighbours are listed, so longer bonds may be left out.", "The remaining notes are on the crystal's structure and ground state.", "The gap in r²SCAN+rVV10 is typically 20 to 30% too narrow, by our tests."], "caution": "Some of these results are doubtful; see the notes after them.", "values": {"stable_charges": null, "transition_levels": null, "formation_energy_with_fermi_level_at_valence_band_top_eV": null, "formation_energy_with_fermi_level_in_mid_gap_eV": null}, "structure": {"cell": {"a": 7.822, "c": 5.91}, "sites": [["Si", "4b", 0, 0.5, 0.25], ["Se", "8h", 0.1573, 0.6573, 0]], "relaxed_in": "r²SCAN+rVV10", "starting_structure": "a calculated one from the Materials Project"}, "ground_state": {"method": "r²SCAN+rVV10", "program": "our DFT code", "energy_above_hull_meV_per_atom": 30, "magnetic_order": "none"}, "notes_on_the_results": {"notes": ["The band edges are HSE06's, by our DFT code, 2.5 eV apart. Aligned by the mean electrostatic potential, HSE06's valence-band top lies 0.35 eV below r²SCAN+rVV10's, and its conduction-band bottom 0.25 eV above r²SCAN+rVV10's, whose gap is 1.90 eV with the supercell's settings. Unless it is said below, a deep level stays put while those edges move, so its depth changes by that edge's shift.", "The defect's levels aren't settled, since at a charge of −1 the whole cell rearranged. Started from the same rearrangement, the perfect supercell gains nothing that matters in PBEsol, so the rearrangement is the defect's own, and reaches too far for this cell.", "The study goes on without counting those runs of the defect, so none of the numbers below is settled. As the Fermi level rises through the gap, the defect's charge goes from +1 to 0, then −1. (+1/0) lies 1.34 eV above the valence-band top and 1.16 eV below the conduction-band bottom. (0/−1) lies 2.14 eV above the valence-band top and 0.37 eV below the conduction-band bottom. A missing state could only deepen the donor level.", "At a charge of +1, it has 2 Si at 2.41 Å, where Se had 2 Si at 2.28 Å. At a charge of 0, with one unpaired electron and 43% of the atoms' spin on one Si, it has 1 Si at 2.28 Å, where Se had 2 Si at 2.28 Å (of which 1 Si is now 2.86 Å away), and lies 0.4 Å off the site. At a charge of −1, it has 1 Si at 2.24 Å, where Se had 2 Si at 2.28 Å (of which 1 Si is now 3.07 Å away), and lies 0.9 Å off the site.", "Formation energy, not settled: 1.60 eV with the Fermi level in mid-gap (0.35 eV at the valence-band top and 1.32 eV at the conduction-band bottom), under the conditions of growth that favour the defect most, with chemical potentials, counted from the elements at 0 K, of −1.17 eV for Br and −0.71 eV for Se, in equilibrium with elemental Si and solid Si₂Se₃Br₂ (structure by analogy).", "At a charge of 0 the defect can capture a hole from the valence-band top, which frees 1.34 eV. Its luminescence isn't settled, since its levels aren't, so these numbers are only for information. The atoms then move, by 7.9 amu^½ Å in mass-weighted distance, and give 0.79 eV to phonons, so the emission peaks at 0.55 eV. Of that relaxation, 0.07 eV is the correction for the cell's size, mostly for the ions' polarisation beyond it. The motion and its forces are only those within the cell. By the forces that set off that motion, the phonons' mean energy is 21 meV, and so the Huang–Rhys factor is 38. That makes the band 0.31 eV wide at half its height in the cold, and 0.49 eV at 300 K. The two states' parabolas cross 0.09 eV up, which is the classical barrier to capture without light. Any error in HSE06's gap passes into these energies.", "At a charge of −1 at least one starting structure didn't settle, or rearranged the whole cell, and is left out.", "These further numbers aren't settled. Another state at a charge of −1 isn't counted, since the whole cell rearranged. If it is counted, then by r²SCAN+rVV10's own states, at +1, 0 and −1, (0/−1) lies 0.90 eV below the conduction-band bottom.", "The remaining notes are on the crystal's structure and ground state.", "The crystal lies 30 meV per atom above another structure of this formula, one built by analogy with a form of SiS₂, in space group P2_1/c, whose strongest bonds, judged by their lengths, form layers."], "on_the_method": {"known_error": "Twenty donors' levels were 0.15 eV from measured ones on average, but the seven deeper than 0.1 eV were 0.4 off and the worst 1.4; formation energies were 0.5 eV off for Schottky and Frenkel pairs, nearly all in halides, and a like calculation of neutral oxygen vacancies was 0.8 eV off."}}, "run_times": {"this_property": ["Our DFT code, r²SCAN single point, 2 runs (6 atoms): 5 s (45 k-points) and 7 s (256 k-points) on 4 vCPUs (AMD EPYC).", "Our DFT code, r²SCAN single point with band energies, 3 runs (6 atoms, 45 k-points): from 5 s (bands at 25 k-points) to 10 s (bands at 60 k-points) on 4 vCPUs (AMD EPYC), summing to 22 s.", "Our DFT code, HSE06 single point with band energies (6 atoms, 45 k-points, bands at 3 k-points): 19 s on 16 vCPUs (Intel Xeon).", "Our DFT code, r²SCAN single point with band energies (6 atoms, 5×5×5 k-mesh, bands at 4 k-points): 5 s on 4 vCPUs (Intel Xeon).", "Our DFT code, r²SCAN DFPT Γ-point phonons, permittivity and Born charges with their ground state (6 atoms, 96 k-points, further k-points of its own for the field's response): 21 s on 16 vCPUs (Intel Xeon).", "pydefect, finite-size charge corrections, 12 runs: 2 to 3 s each on 4 vCPUs (Intel Xeon), summing to 27 s.", "Its runs, timed or not, include those on the perfect crystal, and any on an element, but not those behind its hull of competing phases."]}}